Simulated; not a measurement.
{"material": "amorphous Al₈₉Hf₁₁ oxide", "family": "amorphous high-κ oxides", "design": {"base": "Al", "second": "Hf", "second_percent": 11, "third": null, "third_percent": 0, "fourth": null, "fourth_percent": 0, "nitrogen": 0}, "nominal_atomic_percent": {"Al": 34.83, "Hf": 4.31, "O": 60.86}, "method": "One cell of this glass, which learned potentials quenched from the melt and DFT then relaxed. One cell's values scatter about the glass's. Springs kept the hot anions from pairing. So fast a quench leaves more disorder than a real glass has, and the composition may really crystallise or unmix. VASP then calculated the cells in r²SCAN+rVV10 at one k-point, without spin. A cell counts as relaxed if no force is over 0.15 eV/Å. A learned potential proposes how the ions follow a strain or a field, and directions in which it slides are pinned. That can leave one cell's modulus a fifth too high. The moduli are Voigt's averages, an upper bound. Neighbours are counted within 1.32 times the cation's usual distance to its three nearest anions, and their means are over the cations. The mean bond length averages each kind of bond's median. The formation energy is from the elements' crystals and molecules, whose runs had their own cutoff and k-meshes, with no correction. The electrons' responses are plain r²SCAN's. The spectrum is of independent electrons on a finer mesh, with the empty bands raised by HSE06's shift. Tauc's line is fitted where α is 30,000 to 200,000 per cm, and no gap is given where it ends well below the cells' lowest transitions. The index is at 633 nm, from ε∞ in a finite field, with that spectrum's dispersion.", "check_against_measurements": {"summary": "Against measurements on dense films and bulk glasses of oxides and oxynitrides, this method's mean error, and its root-mean-square error in a change, were: density 1% low and 5% (45 cases); Young's modulus 18% low and 21% (29 cases); index 1% high and 3% (34 cases); dielectric constant κ 3% low and 37% (76 cases); Tauc gap 13% low and 23% (31 cases, and 1 with no value). Over amorphous materials of all sorts, they were 1% high and 2% for 50 bond lengths, and 1% high and 13% for 53 coordination numbers. No formation energy or thermal conductivity was compared.", "properties": {"density": {"bar": "met", "least_change_taken_as_resolved": "12%"}, "Young's modulus": {"bar": "missed, with an error in a change of 21% (23% among films), against a bar of 11% and 64% for predicting no change", "least_change_taken_as_resolved": "26%"}, "refractive index": {"bar": "missed, with an error in a change of 4.1% among films, against a bar of 3.5% and 19% for predicting no change", "least_change_taken_as_resolved": "7%"}, "dielectric constant κ": {"bar": "missed, with an error in a change of 37% (45% among films), against a bar of 15% and 90% for predicting no change", "least_change_taken_as_resolved": "57%"}, "Tauc gap": {"bar": "missed, with an error in a change of 23%, against a bar of 9% and 39% for predicting no change", "least_change_taken_as_resolved": "26%"}, "mean bond length": {"bar": "missed, with an error in a change of 2.7% among films, against a bar of 2% and 22% for predicting no change", "least_change_taken_as_resolved": "4%"}, "mean coordination number": {"bar": "missed, with an error in a change of 13% (15% among films), against a bar of 10% and 69% for predicting no change", "least_change_taken_as_resolved": "17%"}}}, "atoms_in_the_cell": {"Al": 34, "Hf": 4, "O": 59}, "density_g_per_cm3": 4.114, "youngs_modulus_gpa": 171.567, "mean_coordination": 4.763, "mean_bond_length_angstrom": 1.847, "formation_energy_ev_per_atom": -3.291, "bulk_modulus_gpa": 141.484, "shear_modulus_gpa": 66.094, "failures": [], "structure_from_the_learned_potential": {"cubic_cell_side_angstrom": 10.134, "positions_angstrom": {"Al": [[1.851, 2.993, 4.055], [3.96, 5.049, 5.62], [3.109, 5.401, 2.637], [10.059, 5.713, 9.046], [3.168, 5.877, 8.162], [7.504, 2.191, 2.614], [8.139, 1.24, 7.313], [0.486, 0.75, 5.508], [7.511, 5.423, 2.02], [4.016, 8.083, 6.228], [5.628, 3.747, 7.767], [1.563, 4.122, 0.194], [1.057, 8.13, 4.618], [8.031, 0.138, 0.151], [4.557, 3.125, 3.279], [3.097, 0.205, 4.363], [6.929, 8.434, 7.2], [8.075, 7.634, 10.089], [8.127, 6.811, 4.43], [6.841, 3.192, 5.408], [5.007, 0.802, 6.767], [8.305, 5.675, 6.836], [9.509, 3.975, 3.854], [0.513, 8.574, 0.466], [4.785, 4.334, 0.286], [8.928, 9.452, 2.835], [0.077, 3.166, 6.963], [0.433, 6.412, 2.221], [5.311, 7.194, 3.691], [3.243, 8.401, 1.815], [5.416, 7.251, 9.974], [5.993, 0.337, 3.824], [3.093, 9.002, 9.017], [0.803, 5.665, 5.699]], "Hf": [[10.072, 8.671, 7.649], [2.796, 1.853, 8.748], [8.075, 3.054, 9.906], [1.58, 1.219, 1.695]], "O": [[0.897, 0.027, 7.036], [9.205, 9.157, 9.493], [7.308, 1.074, 8.993], [2.42, 5.653, 6.434], [2.0, 1.461, 4.965], [1.207, 2.401, 0.171], [9.212, 5.25, 2.604], [4.512, 4.972, 7.326], [9.376, 1.851, 5.98], [0.421, 2.663, 2.985], [4.625, 0.806, 4.969], [8.747, 6.747, 8.377], [3.602, 7.616, 7.873], [6.684, 1.638, 6.304], [5.246, 3.756, 4.879], [0.7, 3.899, 5.149], [7.258, 3.754, 1.622], [6.195, 3.814, 9.426], [7.757, 0.51, 3.5], [4.571, 4.441, 2.038], [3.361, 3.462, 9.906], [6.864, 6.455, 0.706], [4.617, 2.318, 7.664], [7.75, 8.968, 1.292], [8.991, 5.445, 5.116], [3.011, 2.324, 2.797], [3.948, 6.95, 2.594], [5.572, 8.852, 3.524], [1.685, 5.471, 9.129], [1.264, 6.477, 3.931], [3.623, 0.133, 7.855], [8.326, 1.584, 1.134], [9.13, 7.767, 3.384], [2.916, 9.898, 2.676], [9.699, 6.957, 0.581], [1.398, 8.304, 9.062], [9.944, 4.947, 7.298], [9.621, 4.361, 10.059], [8.279, 9.57, 7.046], [4.364, 5.888, 9.715], [6.769, 6.223, 3.448], [0.237, 9.676, 4.269], [0.362, 7.424, 6.12], [1.602, 7.782, 1.658], [6.609, 8.062, 8.92], [7.113, 4.283, 6.821], [5.48, 9.132, 6.535], [1.678, 5.074, 1.7], [3.069, 4.406, 4.127], [0.108, 9.929, 1.639], [7.945, 3.181, 4.059], [5.759, 1.861, 2.869], [4.18, 8.458, 0.297], [2.726, 8.768, 5.159], [7.455, 7.132, 6.092], [1.645, 2.741, 7.533], [2.443, 0.256, 0.021], [8.983, 2.621, 8.166], [4.611, 6.704, 5.232]]}}, "structure_relaxed_by_dft": {"cubic_cell_side_angstrom": 10.13, "positions_angstrom": {"Al": [[1.849, 2.992, 4.053], [3.958, 5.048, 5.622], [3.096, 5.4, 2.641], [10.065, 5.723, 9.05], [3.172, 5.862, 8.162], [7.508, 2.19, 2.617], [8.136, 1.254, 7.312], [0.475, 0.753, 5.509], [7.505, 5.42, 2.01], [4.015, 8.082, 6.23], [5.63, 3.731, 7.768], [1.545, 4.111, 0.192], [1.065, 8.126, 4.609], [8.049, 0.14, 0.167], [4.55, 3.125, 3.281], [3.096, 0.211, 4.361], [6.931, 8.44, 7.187], [8.076, 7.634, 10.073], [8.131, 6.805, 4.421], [6.837, 3.2, 5.407], [4.992, 0.802, 6.767], [8.306, 5.677, 6.833], [9.503, 3.978, 3.851], [0.524, 8.573, 0.46], [4.777, 4.322, 0.29], [8.924, 9.444, 2.838], [0.077, 3.18, 6.956], [0.43, 6.409, 2.215], [5.31, 7.192, 3.688], [3.247, 8.393, 1.817], [5.416, 7.245, 9.959], [5.987, 0.339, 3.819], [3.092, 8.987, 9.014], [0.804, 5.666, 5.699]], "Hf": [[10.069, 8.669, 7.644], [2.778, 1.842, 8.742], [8.075, 3.045, 9.906], [1.575, 1.215, 1.701]], "O": [[0.889, 0.047, 7.044], [9.209, 9.154, 9.492], [7.329, 1.084, 9.008], [2.422, 5.661, 6.43], [1.988, 1.457, 4.956], [1.197, 2.383, 0.16], [9.201, 5.252, 2.602], [4.509, 4.95, 7.323], [9.368, 1.862, 5.975], [0.416, 2.665, 2.98], [4.622, 0.817, 4.966], [8.746, 6.755, 8.374], [3.611, 7.604, 7.875], [6.671, 1.659, 6.32], [5.243, 3.76, 4.876], [0.699, 3.899, 5.142], [7.255, 3.748, 1.621], [6.189, 3.799, 9.428], [7.752, 0.504, 3.505], [4.561, 4.439, 2.039], [3.349, 3.451, 9.908], [6.868, 6.452, 0.695], [4.607, 2.304, 7.682], [7.75, 8.96, 1.294], [8.989, 5.441, 5.113], [3.009, 2.316, 2.797], [3.942, 6.943, 2.599], [5.558, 8.854, 3.519], [1.694, 5.464, 9.127], [1.269, 6.469, 3.927], [3.61, 0.119, 7.846], [8.344, 1.585, 1.149], [9.133, 7.758, 3.372], [2.908, 9.886, 2.679], [9.703, 6.954, 0.572], [1.396, 8.287, 9.045], [9.948, 4.96, 7.294], [9.633, 4.356, 10.052], [8.279, 9.58, 7.045], [4.368, 5.877, 9.709], [6.766, 6.221, 3.44], [0.23, 9.669, 4.274], [0.362, 7.425, 6.11], [1.604, 7.779, 1.656], [6.606, 8.055, 8.904], [7.109, 4.293, 6.82], [5.478, 9.134, 6.525], [1.67, 5.067, 1.699], [3.066, 4.398, 4.127], [0.102, 9.915, 1.639], [7.94, 3.181, 4.06], [5.758, 1.864, 2.871], [4.179, 8.447, 0.297], [2.726, 8.77, 5.164], [7.466, 7.142, 6.08], [1.647, 2.763, 7.525], [2.427, 0.233, 0.025], [8.975, 2.64, 8.154], [4.615, 6.704, 5.232]]}}, "run_times": ["melt and quench on the learned potential PET-MAD-S 1.6 (with VASP's single points, to correct its pressure), 6 runs (97 to 102 atoms): 5,951 to 10,733 s each on 4 vCPUs (AMD EPYC).", "r²SCAN+rVV10 relaxation in VASP, 6 runs (97 to 102 atoms): 256 to 595 s each on 16 vCPUs (AMD EPYC).", "r²SCAN response to a field in VASP, 4 runs (97 to 102 atoms): 746 to 1,479 s each on 16 vCPUs (AMD EPYC).", "r²SCAN+rVV10 force constants in VASP, 4 runs (97 to 102 atoms): 405 to 513 s each on 16 vCPUs (AMD EPYC, Intel Xeon).", "r²SCAN+rVV10 elastic constants in VASP, 6 runs (97 to 102 atoms): 623 to 1,101 s each on 16 vCPUs (AMD EPYC, Intel Xeon).", "HSE06 levels in VASP, 4 runs (97 to 102 atoms): 127 to 279 s each on 16 vCPUs (AMD EPYC, Intel Xeon).", "r²SCAN optical spectrum in VASP, 4 runs (97 to 102 atoms): 351 to 728 s each on 16 vCPUs (AMD EPYC, Intel Xeon)."]}